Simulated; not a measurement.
{"series": "A surface atom takes a neighbour's end group (the earlier steps: 1 × F₂; the group that moves: F)", "what_changes": "the surface and its site", "about": "These values are gathered from the members' own records, and the series may have further members that aren't given here. A pair of members is compared in the methods that have both. The methods disagree on it if two put it in opposite orders, each by more than any stated margin, and it's otherwise too close to tell if one is within that margin. Signs are counted likewise. A percentage is null where the mean size is within the margin. Agreement between methods doesn't show that they're right.", "quantities": [{"quantity": "the barrier from the lowest earlier minimum on the surface to the saddle, in eV", "methods_and_checks": ["Plane-wave PAW DFT on slabs in VASP 6.6.1, with no zero-point terms. A learned potential proposed the structures, r²SCAN+rVV10 converged them, and any other method is a single point on those. Against seven measured activation energies of eliminations from silanes, halodisilanes and germanes in the gas, r²SCAN+rVV10 with zero-point terms was off by 0.18 eV on average (8%), and missed our mark on the changes between like reactions (0.28 eV off, or about 100% of their mean size). On those molecules ωB97M-V (7%) and CCSD(T) (5%) met our marks. Taking SiF₂, SiCl₂, GeCl₂ or GeBr₂ out of a whole dimer on a perfect (100) terrace needed about twice the energy that their measured desorption temperatures imply (2.1 eV or 93% more, for an assumed prefactor of 10¹⁴ per second), which missed our mark, so a real face probably loses them by another route. These checks, and any counts of repeated searches, are from calculations in our DFT code, another code. The quickest 26 of 28 steps that were searched afresh in both codes had the same sort of outcome, though in one a search found only a part of the path. Their r²SCAN+rVV10 barriers and other energies differed by a mean 0.018 eV (under 2%), and by at most 0.05 eV but for two reaction energies (0.13 and 0.28 eV), whose searches probably found different products. The other 2 weren't compared. RPBE has no dispersion term, so can put a state that dispersion binds, as it does a large adsorbed molecule, far too high. The methods' agreement is therefore also counted without it."], "members": [{"member": "bare Si₀.₅Ge₀.₅(100), with buckled dimers (p(2×2)); Ge", "note": "Its own record lists a doubt. In its product the atom that gave up the ligand is still bonded to the one that took it.", "r²SCAN+rVV10": 2.45, "HSE06-D3(BJ)": 2.52, "rev-vdW-DF2": 2.19, "RPBE": 2.33}, {"member": "bare Si₀.₅Ge₀.₅(100), with buckled dimers (p(2×2)); Si", "note": "Its own record lists a doubt.", "r²SCAN+rVV10": 1.12, "HSE06-D3(BJ)": 1.22, "rev-vdW-DF2": 0.96, "RPBE": 1.08}], "agreement": {"margin": 0.03, "all methods but RPBE": {"on_each_member's_sign": {"agree": 2, "disagree": 0}, "on_each_pair's_order": {"agree": 1, "disagree": 0}}, "all methods": {"on_each_member's_sign": {"agree": 2, "disagree": 0}, "on_each_pair's_order": {"agree": 1, "disagree": 0}}, "HSE06-D3(BJ) against r²SCAN+rVV10": {"on_each_member's_sign": {"agree": 2, "disagree": 0}, "on_each_pair's_order": {"agree": 1, "disagree": 0}, "mean_difference": 0.085, "mean_absolute_difference_as_percent_of_the_mean_size": 4.8, "mean_absolute_difference_in_changes_between_members_as_percent_of_their_mean_size": 2.3}, "rev-vdW-DF2 against r²SCAN+rVV10": {"on_each_member's_sign": {"agree": 2, "disagree": 0}, "on_each_pair's_order": {"agree": 1, "disagree": 0}, "mean_difference": -0.21, "mean_absolute_difference_as_percent_of_the_mean_size": 11.8, "mean_absolute_difference_in_changes_between_members_as_percent_of_their_mean_size": 7.5}, "RPBE against r²SCAN+rVV10": {"on_each_member's_sign": {"agree": 2, "disagree": 0}, "on_each_pair's_order": {"agree": 1, "disagree": 0}, "mean_difference": -0.08, "mean_absolute_difference_as_percent_of_the_mean_size": 4.5, "mean_absolute_difference_in_changes_between_members_as_percent_of_their_mean_size": 6.0}}}, {"quantity": "the largest rise on the whole way from the reactants to the products, any desorption included, in eV", "methods_and_checks": ["Plane-wave PAW DFT on slabs in VASP 6.6.1, with no zero-point terms. A learned potential proposed the structures, r²SCAN+rVV10 converged them, and any other method is a single point on those. Against seven measured activation energies of eliminations from silanes, halodisilanes and germanes in the gas, r²SCAN+rVV10 with zero-point terms was off by 0.18 eV on average (8%), and missed our mark on the changes between like reactions (0.28 eV off, or about 100% of their mean size). On those molecules ωB97M-V (7%) and CCSD(T) (5%) met our marks. Taking SiF₂, SiCl₂, GeCl₂ or GeBr₂ out of a whole dimer on a perfect (100) terrace needed about twice the energy that their measured desorption temperatures imply (2.1 eV or 93% more, for an assumed prefactor of 10¹⁴ per second), which missed our mark, so a real face probably loses them by another route. These checks, and any counts of repeated searches, are from calculations in our DFT code, another code. The quickest 26 of 28 steps that were searched afresh in both codes had the same sort of outcome, though in one a search found only a part of the path. Their r²SCAN+rVV10 barriers and other energies differed by a mean 0.018 eV (under 2%), and by at most 0.05 eV but for two reaction energies (0.13 and 0.28 eV), whose searches probably found different products. The other 2 weren't compared. RPBE has no dispersion term, so can put a state that dispersion binds, as it does a large adsorbed molecule, far too high. The methods' agreement is therefore also counted without it."], "members": [{"member": "bare Si₀.₅Ge₀.₅(100), with buckled dimers (p(2×2)); Ge", "note": "Its own record lists a doubt. In its product the atom that gave up the ligand is still bonded to the one that took it.", "r²SCAN+rVV10": 2.45, "HSE06-D3(BJ)": 2.52, "rev-vdW-DF2": 2.19, "RPBE": 2.33}, {"member": "bare Si₀.₅Ge₀.₅(100), with buckled dimers (p(2×2)); Si", "note": "Its own record lists a doubt.", "r²SCAN+rVV10": 1.12, "HSE06-D3(BJ)": 1.22, "rev-vdW-DF2": 0.96, "RPBE": 1.08}], "agreement": {"margin": 0.03, "all methods but RPBE": {"on_each_member's_sign": {"agree": 2, "disagree": 0}, "on_each_pair's_order": {"agree": 1, "disagree": 0}}, "all methods": {"on_each_member's_sign": {"agree": 2, "disagree": 0}, "on_each_pair's_order": {"agree": 1, "disagree": 0}}, "HSE06-D3(BJ) against r²SCAN+rVV10": {"on_each_member's_sign": {"agree": 2, "disagree": 0}, "on_each_pair's_order": {"agree": 1, "disagree": 0}, "mean_difference": 0.085, "mean_absolute_difference_as_percent_of_the_mean_size": 4.8, "mean_absolute_difference_in_changes_between_members_as_percent_of_their_mean_size": 2.3}, "rev-vdW-DF2 against r²SCAN+rVV10": {"on_each_member's_sign": {"agree": 2, "disagree": 0}, "on_each_pair's_order": {"agree": 1, "disagree": 0}, "mean_difference": -0.21, "mean_absolute_difference_as_percent_of_the_mean_size": 11.8, "mean_absolute_difference_in_changes_between_members_as_percent_of_their_mean_size": 7.5}, "RPBE against r²SCAN+rVV10": {"on_each_member's_sign": {"agree": 2, "disagree": 0}, "on_each_pair's_order": {"agree": 1, "disagree": 0}, "mean_difference": -0.08, "mean_absolute_difference_as_percent_of_the_mean_size": 4.5, "mean_absolute_difference_in_changes_between_members_as_percent_of_their_mean_size": 6.0}}}, {"quantity": "the reaction energy, in eV", "methods_and_checks": ["Plane-wave PAW DFT on slabs in VASP 6.6.1, with no zero-point terms. A learned potential proposed the structures, r²SCAN+rVV10 converged them, and any other method is a single point on those. Against seven measured activation energies of eliminations from silanes, halodisilanes and germanes in the gas, r²SCAN+rVV10 with zero-point terms was off by 0.18 eV on average (8%), and missed our mark on the changes between like reactions (0.28 eV off, or about 100% of their mean size). On those molecules ωB97M-V (7%) and CCSD(T) (5%) met our marks. Taking SiF₂, SiCl₂, GeCl₂ or GeBr₂ out of a whole dimer on a perfect (100) terrace needed about twice the energy that their measured desorption temperatures imply (2.1 eV or 93% more, for an assumed prefactor of 10¹⁴ per second), which missed our mark, so a real face probably loses them by another route. These checks, and any counts of repeated searches, are from calculations in our DFT code, another code. The quickest 26 of 28 steps that were searched afresh in both codes had the same sort of outcome, though in one a search found only a part of the path. Their r²SCAN+rVV10 barriers and other energies differed by a mean 0.018 eV (under 2%), and by at most 0.05 eV but for two reaction energies (0.13 and 0.28 eV), whose searches probably found different products. The other 2 weren't compared. RPBE has no dispersion term, so can put a state that dispersion binds, as it does a large adsorbed molecule, far too high. The methods' agreement is therefore also counted without it."], "members": [{"member": "bare Si₀.₅Ge₀.₅(100), with buckled dimers (p(2×2)); Ge", "note": "Its own record lists a doubt. In its product the atom that gave up the ligand is still bonded to the one that took it. It's to the lowest product found. The path's own is +2.39 eV in r²SCAN+rVV10.", "r²SCAN+rVV10": 2.33, "HSE06-D3(BJ)": 2.32, "rev-vdW-DF2": 2.11, "RPBE": 2.26}, {"member": "bare Si₀.₅Ge₀.₅(100), with buckled dimers (p(2×2)); Si", "note": "Its own record lists a doubt.", "r²SCAN+rVV10": 0.1, "HSE06-D3(BJ)": 0.13, "rev-vdW-DF2": -0.02, "RPBE": 0.21}], "agreement": {"margin": 0.03, "all methods but RPBE": {"on_each_member's_sign": {"agree": 1, "disagree": 0, "too_close_to_tell": 1}, "on_each_pair's_order": {"agree": 1, "disagree": 0}}, "all methods": {"on_each_member's_sign": {"agree": 1, "disagree": 0, "too_close_to_tell": 1}, "on_each_pair's_order": {"agree": 1, "disagree": 0}}, "HSE06-D3(BJ) against r²SCAN+rVV10": {"on_each_member's_sign": {"agree": 2, "disagree": 0}, "on_each_pair's_order": {"agree": 1, "disagree": 0}, "mean_difference": 0.01, "mean_absolute_difference_as_percent_of_the_mean_size": 1.6, "mean_absolute_difference_in_changes_between_members_as_percent_of_their_mean_size": 1.8}, "rev-vdW-DF2 against r²SCAN+rVV10": {"on_each_member's_sign": {"agree": 1, "disagree": 0, "too_close_to_tell": 1}, "on_each_pair's_order": {"agree": 1, "disagree": 0}, "mean_difference": -0.17, "mean_absolute_difference_as_percent_of_the_mean_size": 14.0, "mean_absolute_difference_in_changes_between_members_as_percent_of_their_mean_size": 4.5}, "RPBE against r²SCAN+rVV10": {"on_each_member's_sign": {"agree": 2, "disagree": 0}, "on_each_pair's_order": {"agree": 1, "disagree": 0}, "mean_difference": 0.02, "mean_absolute_difference_as_percent_of_the_mean_size": 7.4, "mean_absolute_difference_in_changes_between_members_as_percent_of_their_mean_size": 8.1}}}]}